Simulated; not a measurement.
{"formula": "AuSb2Xe2F12", "space_group": "P-1", "property": "lattice thermal conductivity", "of": {"temperature_K": 300}, "method": {"name": "the phonons' Boltzmann equation with three-phonon, four-phonon and isotope scattering but none by spins, and wave-like tunnelling between branches, on forces from r²SCAN+rVV10", "program": "The DFT code, phono3py 4.13 and FourPhonon 1.3, with our own scripts for the force constants", "known_error": "In our tests near 300 K, some in PBEsol, crystals that were too anharmonic for this method or had imaginary modes came out at 0.3 to 4 times the measured value."}, "notes": ["The crystal is taken as perfectly ordered, and any mixing of its elements on one kind of site, as in a solid solution, would usually lower the conductivity, and greatly if their masses differ widely.", "The forces are those of the antiferromagnetic state that was calculated, at 0 K. Heat that the spins carry is left out, and so is their scattering of phonons. That scattering would lower the lattice's part, above all where the spins are disordered. In our test at 300 K, MnF₂, MnO and MnTe, and NiO and Fe₂O₃ with a U, came out at 0.7 to 1.4 times their measured conductivities, but Cr₂O₃ at 3.4 times.", "Wavevectors q are in the reciprocal axes of the conventional cell.", "The values leave out spin–orbit coupling.", "The remaining notes are on the crystal's structure and ground state.", "Without a U, the gap in r²SCAN+rVV10 of a compound with moments on an open d shell can be several times too narrow.", "r²SCAN+rVV10 can choose the wrong magnetic order, or give one to a crystal that really has none."], "caution": "Some of these results are doubtful; see the notes after them.", "structure": {"cell": {"a": 5.111, "b": 7.622, "c": 7.81, "alpha": 93.03, "beta": 89.8, "gamma": 100.1}, "sites": [["Au", "1a", 0, 0, 0], ["Sb", "2i", 0.4495, 0.6965, 0.7503], ["Xe", "2i", 0.0561, 0.7994, 0.2724], ["F", "2i", 0.1405, 0.6531, 0.8851], ["F", "2i", 0.2215, 0.2347, 0.3573], ["F", "2i", 0.277, 0.5844, 0.5517], ["F", "2i", 0.3776, 0.1726, 0.0385], ["F", "2i", 0.3584, 0.9189, 0.7014], ["F", "2i", 0.4493, 0.5132, 0.1804]], "relaxed_in": "r²SCAN+rVV10", "starting_structure": "a calculated one from the Materials Project"}, "values": {"conductivity_W_per_m_K": null}, "ground_state": {"method": "r²SCAN+rVV10", "program": "dft", "energy_above_hull_meV_per_atom": 0, "magnetic_order": "antiferromagnetic"}, "notes_on_the_results": {"notes": ["The conductivity isn't settled, since at 300 K the calculated widths of its phonons are on average 10.9% of their frequencies, and we trust this perturbation theory only up to 8%. Without four-phonon scattering, whose calculated rates are unsure once they are so high, the mean width would be 4.4%. The fitted force constants give no imaginary phonon.", "Much of the heat would pass by tunnelling between modes, which this method overestimates in a crystal of weakly bound layers, chains or molecules. The solution itself came to 0.41 W/(m K), as a mean over directions. That and the figures below may be far off, and count as no values. In our tests, crystals that were too anharmonic mostly came out at 0.4 to 0.9 times their measured conductivities, but CuI at 4 times. The force constants were fitted to the forces in 70 randomly displaced supercells, with Born charges found by perturbation theory with PBEsol+U, on the crystal as relaxed in that, with a U of 2.5 eV on Au.", "By direction, the solution came to 0.43 W/(m K) along a, 0.42 along b and 0.37 along c, and its principal values are 0.35, 0.40 and 0.48. The lowest lies 28° from c. The lowest isn't settled, since much of it is tunnelling between modes, which this method overestimates across weakly bound layers or chains. The middle principal value, 0.40, may be too high, since 53% of it is tunnelling between modes, which this method overestimates across weakly bound chains or molecules.", "The heat capacity is 1.98 MJ/(m³ K). In displacements as large as classical thermal motion's, the cubic forces are 17% of the harmonic ones. The strongest bonds set that figure, which says little of a loosely held atom. Over all the modes, most of which carry little heat, the phonons' widths are on average 10.9% of their frequencies, and would be 4.4% without four-phonon scattering. Four-phonon collisions make 33% of the scattering of those that carry the heat.", "Half of the heat is carried by phonons below 23 cm⁻¹, and nine tenths below 255, in a spectrum that reaches 688 and whose widest gap runs from 342 to 456. Half is carried by free paths of over 3.5 nm, in modes that hold 0.98% of the heat capacity. Half is carried by phonons that are faster than 1.3 km/s, and half by those that live longer than 2.3 ps. These medians follow whichever modes still carry the heat, so more scattering can raise them.", "By frequency, in steps of 50 cm⁻¹ from zero, the shares of the heat are 77, 8, 2, 1, 2, 6 and 0%, with 5% above 350. By branch, counted from the lowest at each wavevector, the first 6 carry 30, 25, 17, 3, 2 and 1%, and the other 45 together 22%.", "These are the 8 modes with the largest shares of the heat on this mesh of 441 wavevectors, each with its number of equivalent wavevectors, its frequency, speed and lifetime, and their joint share: branch 3 at q = (0, 0, 1/7), ×2, 15 cm⁻¹, 2.4 km/s, 7.2 ps, 2.2%; branch 1 at q = (0, 0, 1/7), ×2, 6 cm⁻¹, 1.5 km/s, 18 ps, 2.1%; branch 3 at q = (0, 1/7, 0), ×2, 15 cm⁻¹, 2.4 km/s, 5.6 ps, 1.8%; branch 2 at q = (1/9, 0, 0), ×2, 12 cm⁻¹, 1.8 km/s, 7.8 ps, 1.8%; branch 1 at q = (1/9, 0, 0), ×2, 9 cm⁻¹, 1.5 km/s, 11 ps, 1.7%; branch 1 at q = (0, 1/7, 0), ×2, 6 cm⁻¹, 1.3 km/s, 18 ps, 1.7%; branch 3 at q = (1/9, 0, 0), ×2, 16 cm⁻¹, 2.2 km/s, 5.0 ps, 1.7%; branch 2 at q = (0, 0, 1/7), ×2, 9 cm⁻¹, 1.4 km/s, 14 ps, 1.6%. The modes nearest Γ also stand for the longer waves that the mesh misses, so their shares, and those of the lowest frequencies, depend on the mesh. The four-phonon rates are sampled at random, so the lifetime and share of a mode that is scattered mostly that way can be far off.", "It would be 36% higher without four-phonon scattering, the same with one isotope of each element, and the same by relaxation times. Tunnelling between modes gives 54% of it, or 0.22 W/(m K), which is left out of the shares of the heat above. Our own correction for the longest sound waves, which phono3py's mesh samples poorly, gives 6% of the conductivity. In grains of 100 nm, whose walls scatter every phonon, it is 0.40 W/(m K), or 98% as much. That includes 0.22 W/(m K) of tunnelling, which was calculated again with the walls' scattering added to the modes' widths. Of the heat in those grains, tunnelling aside, half is carried below 24 cm⁻¹ and nine tenths below 259, and the lowest three branches carry 70%. Tunnelling isn't calculated again for the mean values without four-phonon scattering and with one isotope of each element, but is held at 0.22 W/(m K).", "By the fitted force constants, the lowest optical mode at Γ is 31 cm⁻¹, with 44% of its kinetic energy on Xe, 29% on Sb and 26% on F; and the lowest mode of the waves that double the cell, at q = (0, 0, 1/2), is 17 cm⁻¹, with 28% of its kinetic energy on Xe, 26% on Au, 24% on Sb and 22% on F. Under 40 cm⁻¹ the fit can be off by tens of cm⁻¹, and can hide a weak instability. A mode can be low because its atoms are heavy, so these shares needn't show which atom is held most loosely.", "At 300 K its phonons are strongly damped. Heat then also shifts their frequencies, which is left out, and can change the value by a third or more.", "A separate calculation of its harmonic spectrum, by frozen waves, found no imaginary mode at its own wavevectors.", "The remaining notes are on the crystal's structure and ground state.", "The crystal's relaxation moved far from the starting structure."]}, "run_times": {"this_property": ["Drawing of randomly displaced supercells: 5 s on 4 vCPUs (AMD EPYC).", "r²SCAN+rVV10 single point, 74 runs (spin-polarised): from 39 s (136 atoms, 2 k-points) to 7.6 min (170 atoms, 9 k-points) on 16 vCPUs (Intel Xeon), summing to 2.6 h.", "PBEsol+U single point, 2 runs (34 atoms, 18 k-points, spin-polarised): 12 to 21 s each on 16 vCPUs (Intel Xeon).", "PBEsol+U search for the lowest filling of the orbitals (34 atoms, 8 k-points, spin-polarised, light settings): 39 s on 4 vCPUs (Intel Xeon).", "PBEsol+U relaxation, 3 runs (34 atoms, spin-polarised): from 29 s (36 k-points, 2 steps) to 2.3 min (36 k-points, 12 steps) on 16 vCPUs (Intel Xeon), summing to 4.2 min.", "PBEsol+U single point with band energies, 2 runs (34 atoms, 80 k-points, spin-polarised): 72 s (bands at 77 k-points) and 76 s (bands at 30 k-points) on 16 vCPUs (Intel Xeon).", "PBEsol+U DFPT permittivity and Born charges with their ground state (34 atoms, 48 k-points, further k-points of its own for the field's response, spin-polarised): 6.0 min on 16 vCPUs (Intel Xeon).", "phono3py and FourPhonon, phonon Boltzmann transport with three-phonon scattering and randomly sampled four-phonon processes, after a fit of force constants to given forces (17 atoms, 441 three-phonon q-points): 8.9 min on 16 vCPUs (AMD EPYC).", "Together these used 48 vCPU-hours."]}}